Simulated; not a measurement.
{"formula": "K2Cd(CN)4", "space_group": "Fd-3m", "property": "the elastic constants, and the bulk, shear and Young's moduli", "method": {"name": "small strains, starting from the crystal as relaxed in r²SCAN", "program": "our DFT code", "run_in": "r²SCAN", "as_run": ["Our DFT code strained the relaxed crystal, in r²SCAN."], "in_general": "The cell is strained slightly along each independent direction, its atoms are relaxed, and the elastic constants are read from the stresses, in the ground state's own method and magnetic order. The moduli are Hill's means for a dense polycrystal at 0 K. They say how a perfect crystal gives at first, and nothing of when it yields or breaks. Our DFT code, VASP or ABINIT gives the forces and stresses, and our own scripts fit the constants to them. Outside our DFT code they also relax the atoms, and they correct VASP's stress for its cutoff."}, "notes": ["Our DFT code strained the relaxed crystal, in r²SCAN."], "values": {"bulk_modulus_in_GPa": 17, "shear_modulus_in_GPa": 3, "Young's_modulus_in_GPa": 8}, "structure": {"origin_choice": 2, "cell": {"a": 12.868}, "sites": [["K", "16c", 0, 0, 0], ["Cd", "8b", 0.375, 0.375, 0.375], ["C", "32e", 0.2758, 0.2758, 0.2758], ["N", "32e", 0.2237, 0.2237, 0.2237]], "relaxed_in": "r²SCAN", "starting_structure": "a calculated one from the Materials Project"}, "notes_on_the_results": {"notes": ["Elastic constants in GPa (atoms relaxed under strains of about 1%): C₁₁ = 21.9, C₁₂ = 14.3, C₄₄ = 2.5.", "A polycrystal, by Hill's mean: bulk modulus 16.8 GPa, shear modulus 2.9 GPa, Young's modulus 8.3 GPa, Poisson's ratio 0.42."]}, "run_times": {"this_calculation": ["Our DFT code, r²SCAN relaxation in a fixed cell for the elastic constants, 3 runs (22 atoms, 4×4×4 k-mesh): from 10 s (2 steps) to 21 s (4 steps) on 16 vCPUs, summing to 50 s."]}}